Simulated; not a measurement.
{"formula": "ScSe2", "space_group": "C2/m", "property": "dielectric response", "method": {"name": "r²SCAN perturbation theory, at 0 K", "program": "dft"}, "notes": ["In our tests on crystals that have gaps under 1.5 eV and no Pb or Bi, the electronic permittivity was up to 40% off.", "The indices and the reflectance, at normal incidence, hold well below the gap and above the vibrations, and the polarisability is by Clausius and Mossotti's relation. A single permittivity is a mean over directions, and the single index and the reflectance follow from the mean electronic permittivity. The principal indices are listed lowest first, and the birefringence is their spread.", "Tensors have x along a and y in the plane of a and b, and a Born tensor is that of the atom at its site's listed position, with a row for each direction of the field. An element's sites are numbered in the structure's order.", "The listed frequencies are harmonic, at Γ and transverse, with each degenerate set given once. Stability away from Γ wasn't calculated."], "caution": "Some of these results are doubtful; see the notes after them.", "values": {"static_permittivity": 17.9, "electronic_permittivity": 8.92, "ionic_permittivity": 9.02, "refractive_index": 2.99, "principal_refractive_indices": [2.782, 2.892, 3.263], "birefringence": 0.481, "reflectance_below_the_gap": 0.248, "electronic_polarisability_Å3_per_formula_unit": 12.7, "static_permittivity_tensor": [[11.7, 0, 0.3], [0, 17.8, 0], [0.3, 0, 24.3]], "electronic_permittivity_tensor": [[8.0, 0, 0.83], [0, 8.36, 0], [0.83, 0, 10.4]], "born_charges_e": [{"site": "Sc", "mean": 4.01, "tensor": [[3.2, 0, -0.33], [0, 4.07, 0], [0.25, 0, 4.76]]}, {"site": "Se1", "mean": -2.79, "tensor": [[-1.76, 0, 0.3], [0, -2.3, 0], [0.18, 0, -4.31]]}, {"site": "Se2", "mean": -1.22, "tensor": [[-1.44, 0, 0.04], [0, -1.77, 0], [-0.43, 0, -0.45]]}], "infrared_active_frequencies_cm-1": [70, 112, 156, 185, 200, 231], "permittivity_that_each_adds": [0.51, 0.06, 0.05, 3.08, 4.06, 1.25], "other_optical_frequencies_cm-1": [63, 79, 118, 129, 155, 186, 219, 253, 275], "highest_polar_longitudinal_frequency_cm-1": 302}, "structure": {"cell": {"a": 14.258, "b": 3.891, "c": 5.368, "beta": 99.61}, "sites": [["Sc", "4i", 0.1761, 0, 0.2168], ["Se", "4i", 0.1872, 0, 0.7228], ["Se", "4i", 0.459, 0, 0.7884]], "relaxed_in": "r²SCAN", "starting_structure": "a calculated one from the Alexandria database"}, "ground_state": {"method": "r²SCAN", "program": "dft", "energy_above_hull_meV_per_atom": 58, "magnetic_order": "none"}, "notes_on_the_results": {"notes": ["The k-mesh may be coarse for the vibrations. It wasn't refined further, since a small error in their forces would change the static permittivity by under 4%.", "The least direct gap is only 1.06 eV in r²SCAN, whose gaps are usually too narrow, so the electronic permittivity and the figures that follow from it may be too large. In our tests r²SCAN's ε∞ was 7% above measurement in GaAs, but 29% in Cu₂O, whose band edge has d states.", "Of the 9.02 that the ions add to the mean permittivity, 4.06 comes from the vibration at 200 cm⁻¹ (kinetic energy 61% Sc and 39% Se), 3.08 from that at 185 cm⁻¹ (78% Sc and 22% Se) and 1.25 from that at 231 cm⁻¹ (78% Sc and 22% Se). The lowest vibration that adds 0.1 or more is at 70 cm⁻¹ (83% Se and 17% Sc), and adds 0.51. The polar vibrations' mean frequency, weighted by what each adds and taken over inverse squares, is 166 cm⁻¹.", "The lowest optical vibration's kinetic energy is 80% Se and 20% Sc, and the highest one's 84% Se and 16% Sc.", "The structure's symmetry forbids piezoelectricity.", "The remaining notes are on the crystal's structure and ground state.", "In r²SCAN, a gap as narrow as this crystal's is often half the real one, or less."], "on_the_method": {"known_error": "In our tests against measurements, in r²SCAN, electronic permittivities over 5, in transition metals' compounds, were typically 16% too high (12 crystals), and static ones under 20 in those compounds were 13% off (10, mostly measured at room temperature)."}}, "run_times": {"this_property": ["r²SCAN DFPT Γ-point phonons, permittivity and Born charges with their ground state (6 atoms, 162 k-points, further k-points of its own for the field's response): 33 s on 16 vCPUs (AMD EPYC)."]}}